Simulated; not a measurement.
{"formula": "Y5RuIr4", "space_group": "P4/mmm", "property": "relaxed structure and formation energy", "method": {"name": "r²SCAN", "program": "our DFT code", "known_error": "On alloys and other crystals with few anions or none in our tests, it missed measured formation enthalpies by 0.05 eV per atom and volumes by 1.5% on average. Its competing phases and elements may have used any of our builds. Put on one zero, their energies agreed within 0.13 meV per atom in nine of ten, but about one magnetic run in fifty ended in another state."}, "notes": ["A learned potential took the relaxation's first steps, and DFT finished it. No distortion of lower symmetry was looked for, except any that an order of spins or orbitals brings, so the crystal may be unstable against one.", "The values with spin–orbit coupling rest on a further run, with no atom moved and the spins started along c. All the others leave it out. In our tests on six compounds, our DFT code and VASP differed by 0.01 eV per atom on average in the coupling's effect on the formation energy.", "The hull is built from a list of measured and predicted phases of these elements, in the same method. Most of those were relaxed by a learned potential and then loosely by DFT, which in a few left the potential's cell as it was.", "In our tests the cohesive energies of 22 transition metals missed by 0.4 eV per atom on average, and a compound carries its elements' errors in proportion.", "The states at the Fermi level are averaged over about 0.1 eV.", "A label such as Y1 counts that element's sites, in the structure's order.", "The formation energy is relative to hcp Y (ferromagnetic in r²SCAN, unlike the real metal; the moments lower that metal by about 40 meV per Y atom), hcp Ru and fcc Ir.", "Our list of phases has no other structure of this formula, so none was compared."], "caution": "Some of these results are doubtful; see the notes after them.", "structure": {"cell": {"a": 3.425, "c": 16.922}, "sites": [["Y", "1a", 0, 0, 0], ["Y", "2g", 0, 0, 0.2008], ["Y", "2g", 0, 0, 0.4013], ["Ru", "1d", 0.5, 0.5, 0.5], ["Ir", "2h", 0.5, 0.5, 0.1002], ["Ir", "2h", 0.5, 0.5, 0.3003]], "relaxed_in": "r²SCAN", "before_relaxation": {"source": "a calculated one from the Alexandria database", "space_group": "P4/mmm", "cell": {"a": 3.45, "c": 16.955}, "sites": [["Y", "1a", 0, 0, 0], ["Y", "2g", 0, 0, 0.2006], ["Y", "2g", 0, 0, 0.4017], ["Ru", "1d", 0.5, 0.5, 0.5], ["Ir", "2h", 0.5, 0.5, 0.1001], ["Ir", "2h", 0.5, 0.5, 0.2998]]}}, "values": {"formation_energy_eV_per_atom": -0.759, "energy_above_hull_meV_per_atom": 25, "cohesive_energy_eV_per_atom": 6.3, "band_gap_eV": 0.0, "states_at_fermi_level_per_eV_per_atom": 0.31, "unenhanced_sommerfeld_coefficient_mJ_per_K2_per_mol_of_atoms": 0.73, "density_g_per_cm3": 11.0, "volume_Å3_per_atom": 19.85, "magnetic_order": "antiferromagnetic", "kind_of_order_is_decided_in_this_method": false, "net_moment_μB_per_formula_unit": 0.0, "formation_energy_with_spin_orbit_eV_per_atom": -0.738, "band_gap_with_spin_orbit_eV": 0.0, "states_at_fermi_level_with_spin_orbit_per_eV_per_atom": 0.33, "dimensions_of_bonding": 3, "is_polar": false, "nearest_neighbours_Å": {"Y–Ru": 2.94, "Y–Ir": 2.95}, "neighbours": {"Y1": "8 Ir at 2.96 Å and 6 Y (2 at 3.40 and 4 at 3.42 Å)", "Y2": "8 Ir (4 at 2.95 and 4 at 2.96 Å) and 6 Y (1 at 3.39, 1 at 3.40 and 4 at 3.42 Å)", "Y3": "4 Ru at 2.94 Å, 4 Ir at 2.96 Å and 6 Y (1 at 3.34, 1 at 3.39 and 4 at 3.42 Å)", "Ru": "8 Y at 2.94 Å, 2 Ir at 3.38 Å and 4 Ru at 3.42 Å", "Ir1": "8 Y at 2.96 Å and 6 Ir (2 at 3.39 and 4 at 3.42 Å)", "Ir2": "8 Y (4 at 2.95 and 4 at 2.96 Å), 1 Ru at 3.38 Å and 5 Ir (1 at 3.39 and 4 at 3.42 Å)"}, "lowest_mixture_of_other_formulas": [{"formula": "Y4Ir3", "space_group": "R-3m", "share_of_atoms": 0.7, "formation_energy_eV_per_atom": -0.859, "structure_is_from": "Alexandria"}, {"formula": "Y2Ru3Ir", "space_group": "P6_3/mmc", "share_of_atoms": 0.2, "formation_energy_eV_per_atom": -0.479, "structure_is_by_analogy": true}, {"formula": "YIr2", "space_group": "Fd-3m", "share_of_atoms": 0.1, "formation_energy_eV_per_atom": -0.872, "structure_is_from": "the Materials Project"}], "energy_above_that_mixture_meV_per_atom": 25}, "notes_on_the_results": {"notes": ["The magnetic order is undecided, since the lowest states are too close to rank with confidence. DFT often gives a metal weak moments that the real one lacks, so this one's may not be real."]}, "run_times": {"relaxation_and_ground_state": ["The learned potential PET-MAD, first guess at the structure, which DFT may not use (10 atoms): 14 s on 4 vCPUs (Intel Xeon).", "Our DFT code, r²SCAN single point, 7 runs (10 atoms): from 7 s (200 k-points, light settings) to 1.7 min (400 k-points, spin-polarised) on 4 vCPUs, summing to 3.7 min.", "Our DFT code, r²SCAN single point, 10 runs (20 atoms, spin-polarised, light settings): from 10 s to 31 s (both of those: 100 k-points) on 16 vCPUs, summing to 3.2 min.", "Our DFT code, r²SCAN relaxation (10 atoms, 256 k-points, spin-polarised, 4 steps): 23 s on 16 vCPUs (Intel Xeon).", "Our DFT code, r²SCAN single point with band energies (10 atoms, 400 k-points, bands at 126 k-points, spin-polarised): 19 s on 16 vCPUs (AMD EPYC).", "Our DFT code, r²SCAN single point with density of states (10 atoms, 98 k-points, 784-point k-mesh for the density of states, spin-polarised): 36 s on 16 vCPUs (Intel Xeon).", "Our DFT code, r²SCAN+SOC single point with density of states (10 atoms, 98 k-points, 784-point k-mesh for the density of states): 23 s on 16 vCPUs (AMD EPYC).", "Together these used 94 vCPU-minutes."]}}